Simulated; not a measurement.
{"formula": "Sc6MgRh5", "space_group": "Immm", "property": "optical response and colour of a metal", "method": {"name": "r²SCAN", "program": "dft", "known_error": "In our tests on 21 metals, its reflectance near 633 nm missed the measured one by 4 percentage points in the median, but by 19 to 28 in copper, TiN and AuAl₂, and in an earlier test by 38 in VN."}, "notes": ["The spectrum is that of independent particles, without local fields or spin–orbit coupling. The free electrons' damping isn't calculated, but taken as 0.1 eV. The transitions between bands are smeared by 0.1 eV, and their lifetimes, which would smooth peaks and dips, are left out.", "A reflectance is a flat surface's at normal incidence, and the colour is that of its mirror reflection in daylight. They and ε are means over polarisations. The film is free-standing and has that mean ε, and the sunlight is AM1.5G. The sphere is far smaller than the wavelength, and a value for a range is a mean over photon energy. The dip is the lowest clear local minimum from 390 to 750 nm, and its place is only rough.", "The lowest plasmon is taken as the first energy at which ε₁ rises through zero with an ε₂ under 2, or under 5 if that zero is sharp. The strongest peak of energy loss can lie far higher. Over 8 eV ε₁ often grazes zero, so the plasmon can be many eV wide, and another zero could have counted. Its energy hasn't been tested against measurement."], "structure": {"cell": {"a": 4.588, "b": 6.522, "c": 13.835}, "sites": [["Sc", "4g", 0, 0.2644, 0], ["Sc", "8l", 0, 0.2434, 0.328], ["Mg", "2b", 0, 0.5, 0.5], ["Rh", "2c", 0.5, 0.5, 0], ["Rh", "4i", 0, 0, 0.1625], ["Rh", "4j", 0.5, 0, 0.3325]], "relaxed_in": "r²SCAN", "starting_structure": "a calculated one from the Alexandria database"}, "values": {"unscreened_plasma_energy_of_free_electrons_eV": 3.32, "least_unscreened_plasma_energy_over_polarisations_eV": 3.21, "polarisation_of_plasmon_and_onset": "none, as they are those of the mean ε", "lowest_plasmon_eV": 12.35, "interband_onset_eV": null, "reflectance_percent": {"450 nm": 34, "550 nm": 41, "633 nm": 49, "650 nm": 51}, "permittivity_at_633_nm": {"ε1": -2.9, "ε2": 10}, "dip_in_reflectance": {"wavelength_nm": 480, "reflectance_percent": 33}, "interband_ε2": {"0.5 eV": 84, "0.75 eV": 95, "1 eV": 43, "1.25 eV": 22, "1.5 eV": 15, "2 eV": 9.8, "3 eV": 8.8, "5 eV": 11}, "plasmonic_quality_−ε1/ε2_at_633_nm": 0.29, "colour_CIELAB": {"L*": 71, "a*": 5, "b*": 10, "C*": 11}, "sunlight_absorbed_by_an_opaque_piece_percent": 41, "daylight_through_a_10_nm_film_percent": 44, "width_of_hyperbolic_range_eV": 0.0, "absorption_of_a_small_sphere_in_water_um2_per_um3": {"400 to 700 nm": 21, "700 to 1350 nm": 6.2}, "mean_interband_ε2_from_800_to_2500_nm": 52}, "ground_state": {"method": "r²SCAN", "program": "dft", "energy_above_hull_meV_per_atom": 29, "magnetic_order": "none"}, "notes_on_the_results": {"notes": ["The free electrons' plasma energy is 3.32 eV (3.2 along a, 3.5 along b and 3.2 along c). The mean ε₁ first rises through zero at 0.48 eV, but with an ε₂ of 93 that is too damped to count as a plasmon. The lowest zero that is sharp, or has little loss, is the plasmon at 12.35 eV.", "Up to 8 eV, the mean ε₂ of the transitions between bands has a local peak of 18 at 4.2 eV. It is already over 1 at 0.3 eV, the lowest energy that is looked at, so no onset is given. A clear window, in which it stays under 1 just above the plasmon, is looked for only where the plasmon lies under 5 eV.", "At 633 nm, depending on the polarisation, it reflects 50% along a, 47% along b and 51% along c, a contrast of 5 points by the unrounded values.", "Between 0.5 and 5 eV, a small sphere of it in water absorbs with its most prominent peak at 2.36 eV, where its cross-section for each volume is 24 μm² per μm³ and ε is −0.86 + 8.6i for the polarisation that absorbs most. By 5 eV that cross-section has risen further, to 47. The sphere's plasmon needs ε₁ near −3.5 and a small ε₂.", "From 0.37 eV to 0.69 eV, ε₁ is negative for one polarisation and positive for another, and that is the widest of several such stretches. But to count as hyperbolic it has to be larger in size than ε₂ in both, and no such range is 0.05 eV wide. Within that stretch it comes nearest at 0.52 eV, where ε is 52 + 86i along a, −59 + 99i along b and 29 + 95i along c."]}, "run_times": {"this_property": ["r²SCAN single point with independent-particle optics (12 atoms, 320 k-points, 160-point k-mesh for the optics, 199 bands, k·p interpolation between the k-points): 3.2 min on 4 vCPUs (AMD EPYC)."]}}